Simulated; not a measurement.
{"formula": "Ca3(BO3)P", "space_group": "P6_3/mmc", "property": "band gap under pressure", "method": {"name": "r²SCAN, from cells of slightly less and more volume with the shape and atoms relaxed, at 0 K", "program": "dft", "known_error": "In our tests of r²SCAN on nine mostly stiff crystals without moments, the gap's dE/d ln V was on average 1.0 eV from the measured one and its dE/dP 7 meV per GPa, though a soft crystal's error per GPa can be many times that."}, "notes": ["The remaining notes are on the crystal's structure and ground state.", "The gap in r²SCAN is typically 20 to 30% too narrow, by our tests."], "caution": "Some of these results are doubtful; see the notes after them.", "values": {"gap_slope_with_pressure_meV_per_GPa": null, "gap_slope_with_log_volume_eV": null, "least_direct_gap_slope_with_log_volume_eV": null, "hydrostatic_bulk_modulus_GPa": 69.3}, "structure": {"cell": {"a": 5.052, "c": 11.87}, "sites": [["Ca", "2b", 0, 0, 0.25], ["Ca", "4f", "1/3", "2/3", 0.6029], ["B", "2c", "1/3", "2/3", 0.25], ["P", "2a", 0, 0, 0], ["O", "6h", 0.4895, 0.979, 0.25]], "relaxed_in": "r²SCAN", "starting_structure": "a calculated one, made by putting other elements into a structure from the Materials Project or the Crystallography Open Database and relaxing it with the learned potential PET-OMat"}, "ground_state": {"method": "r²SCAN", "program": "dft", "energy_above_hull_meV_per_atom": 0, "band_gap_eV": 2.98, "magnetic_order": "none"}, "notes_on_the_results": {"notes": ["With 2% less and more volume (steps of 0.02 in ln V), and the shape and atoms relaxed, the pressure changes by +1.44 and −1.33 GPa, which is a bulk modulus of 69.3 GPa. Each 1% of volume changes a by 0.25% and c by 0.51%.", "The r²SCAN gap changes by −15 meV when squeezed and by −34 meV when stretched. Those make no single slope. The squeezed side alone gives a dE/d ln V of 0.74 eV and the stretched side −1.70, and neither counts as a result.", "The least direct gap changes by −15 meV when squeezed and by −34 meV when stretched. Those make no single slope. The squeezed side alone gives a dE/d ln V of 0.74 eV and the stretched side −1.70, and neither counts as a result."]}, "run_times": {"this_property": ["r²SCAN relaxation in a fixed cell, 5 runs (16 atoms, 256 k-points): from 7 s (1 step) to 15 s (4 steps) on 16 vCPUs (AMD EPYC), summing to 54 s.", "r²SCAN single point with band energies, 3 runs (16 atoms, 50 k-points, bands at 26 k-points): 14 to 16 s each on 4 vCPUs (AMD EPYC), summing to 45 s.", "Together these used 17 vCPU-minutes."]}}